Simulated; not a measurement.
{"formula": "Ti2CoRhBi2", "space_group": "Pm", "property": "spin–orbit splittings at the band edges", "method": {"name": "r²SCAN with spin–orbit coupling", "program": "dft", "known_error": "In our tests on 11 semiconductors with no atom heavier than tellurium, r²SCAN's split-off energies were typically 5% under the measured ones (in Carrier and Wei, arXiv:cond-mat/0403409), while its gaps are usually too narrow, and its spin splittings have had only one test against measurement (Sakano et al., arXiv:1205.3005)."}, "notes": ["The bands, and so the gap, were made self-consistent with spin–orbit coupling, with no atom moved.", "Coordinates of k are in the reciprocal axes of the conventional cell.", "The remaining notes are on the crystal's structure and ground state.", "r²SCAN puts the magnetic metals Cr, Fe and Co too low in energy beside many of their compounds, so one that has been made can seem unstable, most of all where that element is among its competing phases."], "caution": "Some of these results are doubtful; see the notes after them.", "structure": {"cell": {"a": 7.491, "b": 4.314, "c": 14.355, "beta": 99.86}, "sites": [["Ti", "1a", 0, 0, 0], ["Ti", "1a", 0.2445, 0, 0.7494], ["Ti", "1a", 0.4931, 0, 0.4921], ["Ti", "1a", 0.7522, 0, 0.2503], ["Ti", "1b", 0.245, 0.5, 0.2503], ["Ti", "1b", 0.493, 0.5, 0.9996], ["Ti", "1b", 0.7464, 0.5, 0.7482], ["Ti", "1b", 0.9956, 0.5, 0.4913], ["Co", "1a", 0.0605, 0, 0.1883], ["Co", "1a", 0.3059, 0, 0.9374], ["Co", "1a", 0.81, 0, 0.4307], ["Co", "1b", 0.306, 0.5, 0.4305], ["Rh", "1a", 0.5578, 0, 0.6844], ["Rh", "1b", 0.0579, 0.5, 0.6856], ["Rh", "1b", 0.5604, 0.5, 0.1867], ["Rh", "1b", 0.8104, 0.5, 0.9371], ["Bi", "1a", 0.1223, 0, 0.3717], ["Bi", "1a", 0.3617, 0, 0.1216], ["Bi", "1a", 0.6105, 0, 0.8753], ["Bi", "1a", 0.868, 0, 0.6137], ["Bi", "1b", 0.131, 0.5, 0.8765], ["Bi", "1b", 0.367, 0.5, 0.6139], ["Bi", "1b", 0.6229, 0.5, 0.3768], ["Bi", "1b", 0.8832, 0.5, 0.1278]], "relaxed_in": "r²SCAN", "starting_structure": "a calculated one from the Open Quantum Materials Database"}, "values": {"r²SCAN_gap_without_the_coupling_eV": 0.76, "r²SCAN_gap_with_the_coupling_eV": 0.71, "valence_top_at": "Γ", "conduction_bottom_at": "near k = (0.46, 0.5, −0.37)", "valence_spin_splitting_meV": 0, "valence_spin_splitting_coefficient_α_eV_Å": 0.09, "conduction_spin_splitting_meV": 15, "conduction_spin_splitting_coefficient_α_eV_Å": 0.13}, "ground_state": {"method": "r²SCAN", "program": "dft", "energy_above_hull_meV_per_atom": 10, "magnetic_order": "none"}, "notes_on_the_results": {"notes": ["Without the coupling, the valence edge at Γ has three levels within 96 meV. With it, the second pair of levels there lies 68 meV lower than the first, and the third 179 meV lower. The closest fit to one threefold level has a split-off energy of 125 meV. That doesn't count as a value, since without the coupling another level lies only 98 meV beyond them, and may be among those pairs.", "Without the coupling, the conduction edge isn't a threefold level that lies clear of the other bands, so it gets no split-off energy.", "Spins at the valence edge: the band's two branches lie within 1 meV of each other. Near Γ they part by 2αk, with a linear coefficient α of 0.09 eV Å along [0 1 0], under 0.05 roughly along [3 0 −1], and next to nothing at right angles to both. The spins keep mostly to one axis, roughly along [1 0 3]. Their component along it makes up 100% of their squared length, with each direction of k weighted by its splitting squared. But the spin–orbit field that splits the branches keeps less to one axis than the spins do, since they follow it more fully along some axes than along others. The field's share, which is the largest α² over the sum of α² along α's three principal axes, is 91%, and counts as the overall share. Rashba's pattern makes up 53% of the spins' squared length, with the same weights.", "Spins at the conduction edge: the band's two branches lie 15 meV apart. The edge lies 0.061 Å⁻¹ from the zone-boundary point k = (0.5, 0.5, −0.5), where time reversal makes them meet, and 3.3 meV lower than the band there. Near that point they part by 2αk, with a linear coefficient α of 0.13 eV Å across [2 0 1] and next to nothing along it. The spins turn the opposite way to k as k goes round the point, in Dresselhaus's pattern. Their component along any one axis makes up at most 54% of their squared length, with each direction of k weighted by its splitting squared. Rashba's pattern makes up 2% of the spins' squared length, with the same weights.", "The remaining notes are on the crystal's structure and ground state.", "The ground state's band edges weren't searched for again with spin–orbit coupling, so its gap with that may be too wide.", "Spin–orbit coupling narrows the gap in r²SCAN little, if at all. In our tests on such compounds of Pb, Bi or Po, that gap was typically 20 to 30% narrower than HSE06's, which may itself be too wide."]}, "run_times": {"this_property": ["r²SCAN+SOC single point with band energies (24 atoms, 40 k-points, with a search for the band edges over many further k-points): 4.5 min on 16 vCPUs (AMD EPYC)."]}}